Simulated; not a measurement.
{"formula": "Zn3Al2Cr12Se24", "space_group": "I-4m2", "property": "orbital make-up of the electronic states", "method": {"name": "r²SCAN, with Löwdin's projections of the states", "program": "our DFT code", "known_error": "In our tests on 61 crystals, our DFT code and VASP agreed within 0.05 eV on a centre and 1 point on a share nine times in ten, but another choice of orbitals often changes a share by 10 to 60% of itself, and typically moves a centre by 0.1 eV, or by 0.3 for an early metal's d and 0.7 for a metal's p."}, "notes": ["Our DFT code projects the states on free atoms' orbitals, made orthogonal by Löwdin's method, and our own script averages over energy, so counts and shares are approximate.", "A shell's centre is the mean energy of the middle 80% of its filled states, over all its element's atoms, and its marks are the means around their 10% and 90% points. Its count includes its share of the bonds, so a formally empty shell has one too.", "In our tests against measurement (in arXiv:1505.05245 and arXiv:2007.11150), r²SCAN put the d states of Zn and Cd 1.6 to 3.2 eV too high.", "Energies are from the valence-band top, and states are counted down to −17 eV. A shell may have gaps between its marks, so its centre is a mean and needn't be a level. Weight in a distant band can pull a mark far out, and the centre too.", "The shares of the highest filled and the lowest empty state are means over any states that are degenerate with them. Those within 0.3 eV can differ, since a flatter band nearby can outweigh that state.", "The rest of the states lies in shells that aren't named, such as most elements' outer s, or in no orbital, as between the atoms. Most metals' empty p shells aren't projected on, so their neighbours' counts and shares take in part of that weight.", "These states are calculated without spin–orbit coupling, which would split Se 4p.", "The remaining notes are on the crystal's structure and ground state.", "r²SCAN can choose the wrong magnetic order, or give one to a crystal that really has none."], "caution": "The crystal's structure or ground state is in some doubt; see the notes after the results.", "values": {"filled_shells": {"Zn 3d": {"electrons_per_atom": 10.0, "centre_eV": -7.13, "lower_mark_eV": -7.2, "upper_mark_eV": -6.7}, "Al 3p": {"electrons_per_atom": 1.6, "centre_eV": null, "lower_mark_eV": null, "upper_mark_eV": -2.0}, "Cr 3d": {"electrons_per_atom": 4.7, "centre_eV": -2.16, "lower_mark_eV": -4.6, "upper_mark_eV": -1.0}, "Se 4p": {"electrons_per_atom": 4.7, "centre_eV": -2.9, "lower_mark_eV": -5.1, "upper_mark_eV": -0.9}}, "shares_within_0.3_eV_of_the_valence_band_top_percent": {"Se 4p": 73, "Cr 3d": 24, "the rest": 3}, "shares_within_0.3_eV_of_the_conduction_band_bottom_percent": {"Cr 3d": 59, "Se 4p": 21, "Al 3p": 3, "the rest": 17}, "shares_of_the_highest_filled_state_percent": {"Se 4p": 78, "Cr 3d": 18, "the rest": 4}, "shares_of_the_lowest_empty_state_percent": {"Cr 3d": 57, "Se 4p": 6, "the rest": 37}, "other_spins_edge_below_the_valence_band_top_eV": 0.15, "other_spins_edge_above_the_conduction_band_bottom_eV": 0.1, "top_and_bottom_have_opposite_spins": true}, "structure": {"cell": {"a": 7.442, "c": 31.547}, "sites": [["Zn", "2a", 0, 0, 0], ["Zn", "4f", 0, 0.5, 0.0829], ["Al", "4e", 0, 0, 0.3312], ["Cr", "8i", 0.2379, 0, 0.7928], ["Cr", "8i", 0.2465, 0, 0.1266], ["Cr", "8i", 0.2498, 0, 0.4582], ["Se", "8i", 0.2313, 0, 0.5382], ["Se", "8i", 0.2307, 0, 0.8723], ["Se", "8i", 0.2334, 0, 0.2054], ["Se", "8i", 0.2665, 0, 0.7113], ["Se", "8i", 0.2643, 0, 0.3768], ["Se", "8i", 0.2694, 0, 0.0452]], "relaxed_in": "r²SCAN", "starting_structure": "a guess, made by putting other elements into another crystal's structure, and relaxing or resizing it with learned potentials"}, "ground_state": {"method": "r²SCAN", "program": "our DFT code", "energy_above_hull_meV_per_atom": 4, "magnetic_order": "ferromagnetic"}, "notes_on_the_results": {"notes": ["Part of Al 3p lies far down, among the s bands, which pull its lower mark down to −13.4 eV, and can pull its centre too, which comes out at −6.65 eV, so neither is given as a value.", "The remaining notes are on the crystal's structure and ground state.", "Without a U, the gap in r²SCAN of a compound with moments on an open d shell can be several times too narrow."]}, "run_times": {"this_property": ["Our DFT code, r²SCAN single point with density of states (41 atoms, 4×4×4 k-mesh, 8×8×8 k-mesh for the density of states, spin-polarised): 34 min on 16 vCPUs (Intel Xeon)."]}}